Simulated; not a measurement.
{"formula": "HfCrSi2", "space_group": "Pbam", "property": "electric field gradients and quadrupole couplings", "method": {"name": "r²SCAN", "program": "dft", "known_error": "In our tests on 74 crystals, none a known magnet or with a U, 83 quadrupole couplings lay typically 10% from the measured ones, but small ones can be far off, and in four salts with nearly degenerate d orbitals Fe's Mössbauer splittings were mostly 1.6 to 3 times too large."}, "notes": ["The gradients are for atoms at rest. Vzz is the tensor's principal value of largest size. A coupling is the size of eQVzz/h, for the isotope's tabulated quadrupole moment Q (Stone, IAEA, INDC(NDS)-0833, 2021). A site's number counts its element's sites in the structure's order.", "Spin–orbit coupling is left out, which can move the gradients at and beside Hf. In our tests it moved some heavy elements' by next to nothing, and Bi's in Bi₂Se₃ by over half.", "The gradients are those of the magnetic state, whose order, uneven filling of the orbitals or slight distortion can give a site a gradient or an asymmetry that the structure's symmetry forbids. Where it makes a site's atoms differ, the largest is given. An NQR line leaves out the hyperfine field of that order, which would split it.", "The remaining notes are on the crystal's structure and ground state.", "r²SCAN puts the magnetic metals Cr, Fe and Co too low in energy beside many of their compounds, so one that has been made can seem unstable, most of all where that element is among its competing phases.", "r²SCAN can give a metal moments that are too large, or that the real one lacks, and can choose the wrong order."], "caution": "Some of these results are doubtful; see the notes after them.", "values": {"sites": {"Hf1": {"Vzz_1e21_V_per_m2": -3.37, "asymmetry": 0.2, "isotope": "177Hf", "quadrupole_coupling_size_MHz": 275, "highest_NQR_line_MHz": 58.6}, "Hf2": {"Vzz_1e21_V_per_m2": 21.1, "asymmetry": 0.19, "isotope": "177Hf", "quadrupole_coupling_size_MHz": 1719, "highest_NQR_line_MHz": 367}, "Cr1": {"Vzz_1e21_V_per_m2": -2.79, "asymmetry": 0.98, "isotope": "53Cr", "quadrupole_coupling_size_MHz": 10.1, "highest_NQR_line_MHz": 5.82}, "Cr2": {"Vzz_1e21_V_per_m2": -1.35, "asymmetry": 0.84, "Vzz_axis": "at 23° to its shortest bond (to Si)", "isotope": "53Cr", "quadrupole_coupling_size_MHz": 4.89, "highest_NQR_line_MHz": 2.72}, "Si1": {"Vzz_1e21_V_per_m2": -3.07, "asymmetry": 0.88}, "Si2": {"Vzz_1e21_V_per_m2": -3.12, "asymmetry": 0.26}, "Si3": {"Vzz_1e21_V_per_m2": -5.87, "asymmetry": 0.59}, "Si4": {"Vzz_1e21_V_per_m2": -5.96, "asymmetry": 0.02}, "Si5": {"Vzz_1e21_V_per_m2": -1.79, "asymmetry": 0.94}}}, "structure": {"cell": {"a": 9.027, "b": 9.683, "c": 7.957}, "sites": [["Hf", "4g", 0.1684, 0.1786, 0], ["Hf", "8i", 0.1719, 0.4529, 0.2459], ["Cr", "4e", 0, 0, 0.2445], ["Cr", "8i", 0.0801, 0.7503, 0.2486], ["Si", "4g", 0.0387, 0.6202, 0], ["Si", "4g", 0.1286, 0.893, 0], ["Si", "4h", 0.0374, 0.6249, 0.5], ["Si", "4h", 0.1145, 0.8948, 0.5], ["Si", "8i", 0.1705, 0.182, 0.3507]], "relaxed_in": "r²SCAN", "starting_structure": "a calculated one from the Materials Project"}, "ground_state": {"method": "r²SCAN", "program": "dft", "energy_above_hull_meV_per_atom": 20, "magnetic_order": "ferrimagnetic"}, "notes_on_the_results": {"notes": ["By Löwdin's projections, Cr1's d orbitals hold 5.29 electrons, and dxy + dx²−y² − (dxz + dyz)/2 − dz² is +0.05, with z along the axis of Vzz; Cr2's d orbitals hold 5.44 electrons, and dxy + dx²−y² − (dxz + dyz)/2 − dz² is −0.15, with z along the axis of Vzz. These counts move charge from anions to cations, so they compare only between sites with like neighbours, and to about 0.03 electron. A positive imbalance makes Vzz more positive, but uneven p orbitals, which aren't counted, often outweigh it.", "At Hf1, Hf2, Si1, Si2, Si3, Si4 and Si5, a coarser mesh of k-points may change the gradient by up to a quarter, or by 0.04 × 10²¹ V/m² where it is small.", "Where the asymmetry is near 1, Vzz's sign and axis say little."]}, "run_times": {"this_property": ["r²SCAN single point with electric field gradients, 2 runs (48 atoms, spin-polarised): 5.4 min (96 k-points) and 7.1 min (160 k-points) on 16 vCPUs (AMD EPYC).", "r²SCAN single point (48 atoms, 128 k-points, spin-polarised): 5.6 min on 16 vCPUs (AMD EPYC).", "Together these used 4.8 vCPU-hours."]}}